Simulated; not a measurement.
{"formula": "HfZrIr2Sb2", "space_group": "Pm", "property": "effective masses", "method": {"name": "r²SCAN without spin–orbit coupling or phonons, as the bare bands' conductivity masses, averaged over each edge's carriers at 300 K", "program": "The DFT code and BoltzTraP2 26.3.1", "known_error": "In our tests against HSE06 with spin–orbit coupling, r²SCAN's mean masses were 8% off for the electrons of 12 semiconductors and 13% off for the holes of nine, which were mostly too light."}, "notes": ["A carrier's mass is the harmonic mean over directions.", "The distance to the next band is the least at one k-point, among the states within 0.1 eV of the edge.", "Spin–orbit coupling on its heavy atoms can change the masses markedly.", "The remaining notes are on the crystal's structure and ground state.", "The gap in r²SCAN is typically 20 to 30% too narrow, by our tests.", "With spin–orbit coupling a gap in r²SCAN is usually too narrow, so it needn't be nearer the real one than the gap without."], "caution": "The crystal's structure or ground state is in some doubt; see the notes after the results.", "values": {"electron_mass_mₑ": 0.46, "electron_masses_by_direction_mₑ": {"at 15° from the normal to the ab plane": 0.44, "along b": 0.46, "at 15° from a": 0.47}, "electron_density_of_states_mass_mₑ": 0.57, "effective_density_of_conduction_states_at_300_K_per_cm3": 1.1e+19, "conduction_bottom_at": "Γ", "distance_to_the_next_conduction_band_eV": 0.01, "hole_mass_mₑ": 0.56, "hole_masses_by_direction_mₑ": {"along b": 0.52, "at 7° from c": 0.56, "at 7° from the normal to the bc plane": 0.59}, "hole_density_of_states_mass_mₑ": 1.9, "effective_density_of_valence_states_at_300_K_per_cm3": 6.6e+19, "valence_top_at": "Γ", "distance_to_the_next_valence_band_eV": 0.0}, "structure": {"cell": {"a": 8.931, "b": 4.465, "c": 13.396, "beta": 109.47}, "sites": [["Hf", "1a", 0, 0, 0], ["Hf", "1a", 0.2498, 0, 0.5004], ["Hf", "1a", 0.4998, 0, 0], ["Hf", "1b", 0.1252, 0.5, 0.7504], ["Zr", "1a", 0.7504, 0, 0.5006], ["Zr", "1b", 0.3748, 0.5, 0.2501], ["Zr", "1b", 0.6252, 0.5, 0.7506], ["Zr", "1b", 0.8751, 0.5, 0.2501], ["Ir", "1a", 0.1876, 0, 0.8752], ["Ir", "1a", 0.4365, 0, 0.3758], ["Ir", "1a", 0.688, 0, 0.8764], ["Ir", "1a", 0.939, 0, 0.3758], ["Ir", "1b", 0.062, 0.5, 0.1239], ["Ir", "1b", 0.3111, 0.5, 0.625], ["Ir", "1b", 0.5617, 0.5, 0.124], ["Ir", "1b", 0.8143, 0.5, 0.6262], ["Sb", "1a", 0.1249, 0, 0.2499], ["Sb", "1a", 0.3745, 0, 0.7503], ["Sb", "1a", 0.6247, 0, 0.2499], ["Sb", "1a", 0.876, 0, 0.7509], ["Sb", "1b", 0.0008, 0.5, 0.5006], ["Sb", "1b", 0.2498, 0.5, 0.9996], ["Sb", "1b", 0.4996, 0.5, 0.5007], ["Sb", "1b", 0.75, 0.5, 0.0002]], "relaxed_in": "r²SCAN", "starting_structure": "a calculated one from the Open Quantum Materials Database"}, "ground_state": {"method": "r²SCAN", "program": "dft", "energy_above_hull_meV_per_atom": 0, "magnetic_order": "none"}, "notes_on_the_results": {"notes": ["Three bands meet at the valence top, to within 5 meV.", "The remaining notes are on the crystal's structure and ground state.", "The ground state's band edges weren't searched for again with spin–orbit coupling, so its gap with that may be too wide."]}, "run_times": {"this_property": ["r²SCAN single point with band energies, 6 runs (24 atoms, 18 k-points): from 34 s (bands at 39 k-points) to 5.7 min (bands at 320 k-points) on 16 vCPUs, summing to 18 min.", "BoltzTraP2, band interpolation and Boltzmann transport (24 atoms, 17 bands, 778 irreducible k-points): 26 s on 4 vCPUs (Intel Xeon).", "Together these used 4.7 vCPU-hours."]}}